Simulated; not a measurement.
{"formula": "Zr3GeC2", "space_group": "P6_3/mmc", "property": "electric field gradients and quadrupole couplings", "method": {"name": "r²SCAN", "program": "dft", "known_error": "In our tests on 74 crystals, 83 quadrupole couplings of various elements lay typically 10% from the measured ones, and within 25% four times in five, though small ones can be far off."}, "notes": ["The gradients are for atoms at rest. Vzz is the tensor's principal value of largest size. A coupling is the size of eQVzz/h, for the isotope's tabulated quadrupole moment Q (Stone, IAEA, INDC(NDS)-0833, 2021). A site's number counts its element's sites in the structure's order."], "caution": "Some of these results are doubtful; see the notes after them.", "values": {"sites": {"Zr1": {"Vzz_1e21_V_per_m2": -0.59, "asymmetry": 0.0, "isotope": "91Zr", "quadrupole_coupling_size_MHz": 2.49, "highest_NQR_line_MHz": 0.747}, "Zr2": {"Vzz_1e21_V_per_m2": 2.07, "asymmetry": 0.0, "isotope": "91Zr", "quadrupole_coupling_size_MHz": 8.8, "highest_NQR_line_MHz": 2.64}, "Ge": {"Vzz_1e21_V_per_m2": -21.5, "asymmetry": 0.0, "Vzz_axis": "along c", "isotope": "73Ge", "quadrupole_coupling_size_MHz": 102, "highest_NQR_line_MHz": 17.0}, "C": {"Vzz_1e21_V_per_m2": 0.3, "asymmetry": 0.0}}}, "structure": {"cell": {"a": 3.356, "c": 18.98}, "sites": [["Zr", "2a", 0, 0, 0], ["Zr", "4f", "1/3", "2/3", 0.1368], ["Ge", "2b", 0, 0, 0.25], ["C", "4f", "1/3", "2/3", 0.5739]], "relaxed_in": "r²SCAN", "starting_structure": "a calculated one from the Alexandria database"}, "ground_state": {"method": "r²SCAN", "program": "dft", "energy_above_hull_meV_per_atom": 0, "magnetic_order": "none"}, "notes_on_the_results": {"notes": ["By Löwdin's projections, Ge's p orbital along the axis of Vzz holds 1.24 electrons, and the two across it 0.85 each on average. These counts move charge from anions to cations, so they compare only between sites with like neighbours, and to about 0.03 electron. In our tests such counts followed large changes of a gradient, but not always those of about 10%.", "At Zr1, Zr2 and C, a coarser mesh of k-points may change the gradient by up to a quarter, or by 0.04 × 10²¹ V/m² where it is small."]}, "run_times": {"this_property": ["r²SCAN single point with electric field gradients (12 atoms, 1,444 k-points): 8 s on 16 vCPUs (AMD EPYC).", "r²SCAN single point with electric field gradients (12 atoms, 675 k-points): 12 s on 4 vCPUs (AMD EPYC).", "r²SCAN single point (12 atoms, 675 k-points): 19 s on 4 vCPUs (AMD EPYC).", "Together these used 4.2 vCPU-minutes."]}}